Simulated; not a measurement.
{"formula": "La4CoPd", "space_group": "C2/c", "property": "plasma frequency and Fermi velocity", "method": {"name": "r²SCAN", "program": "The DFT code and BoltzTraP2 26.3.1", "known_error": "In our tests on 28 metals, its plasma frequencies missed the measured ones by 13% in the median and were mostly too high, most of all in the magnets Fe and FeSn, at 1.7 and 2.6 times the measured."}, "notes": ["BoltzTraP2 interpolated the bands from 3807 irreducible k-points. The sums over the Fermi surface are at 300 K, without spin–orbit coupling. The plasma frequency is Drude's, unscreened. All electrons are taken to have one mean free path λ, which isn't calculated. Correlations that make electrons heavier are left out.", "These are the figures of the magnetic order that is given, and can change much with that order.", "The remaining notes are on the crystal's structure and ground state.", "r²SCAN puts the magnetic metals Cr, Fe and Co too low in energy beside many of their compounds, so one that has been made can seem unstable, most of all where that element is among its competing phases.", "r²SCAN can give a metal moments that are too large, or that the real one lacks, and can choose the wrong order."], "structure": {"cell": {"a": 8.7, "b": 12.485, "c": 6.479, "beta": 102.47}, "sites": [["La", "8f", 0.1012, 0.1616, 0.0209], ["La", "8f", 0.1878, 0.4161, 0.4388], ["Co", "4e", 0, 0.999, 0.25], ["Pd", "4e", 0, 0.6235, 0.25]], "relaxed_in": "r²SCAN", "starting_structure": "a calculated one from the Alexandria database"}, "values": {"plasma_frequency_eV": 1.92, "rms_fermi_velocity_1e5_m_per_s": 2.18, "resistivity_times_mean_free_path_1e-16_ohm_m2": 31.6, "lowest_plasma_frequency_eV": 1.7, "highest_plasma_frequency_eV": 2.06, "resistivity_times_mean_free_path_along_best_axis_1e-16_ohm_m2": 27.5, "resistivity_times_mean_free_path_along_worst_axis_1e-16_ohm_m2": 40.2, "spin_polarisation_of_current_percent": -4}, "ground_state": {"method": "r²SCAN", "program": "dft", "energy_above_hull_meV_per_atom": 51, "magnetic_order": "ferromagnetic"}, "notes_on_the_results": {"notes": ["The plasma frequency is 2.06 eV along b, 1.97 at 16° from the normal to the ab plane and 1.70 at 16° from a, with a root mean square of 1.92.", "The resistivity times λ is 27.5 × 10⁻¹⁶ Ω m² along b, 29.7 at 19° from the normal to the ab plane and 40.2 at 19° from a, with a harmonic mean of 31.6.", "The mean plasma frequency is 1.33 eV for the majority spin and 1.38 eV for the minority spin, which add in squares. In these sums the two spins have 0.42 and 0.42 states per eV and atom, with root-mean-square velocities of 2.14 and 2.23 × 10⁵ m/s. With one relaxation time, the current's spin polarisation is 4%, in favour of the minority spin."]}, "run_times": {"this_property": ["r²SCAN single point with band energies, 17 runs (12 atoms, 288 k-points, spin-polarised): from 89 s (bands at 76 k-points) to 2.2 min (bands at 544 k-points) on 16 vCPUs (AMD EPYC), summing to 34 min.", "BoltzTraP2, band interpolation and Boltzmann transport, 4 runs (12 atoms): from 4 s (16 bands, 76 irreducible k-points) to 12 s (17 bands, 1,330 irreducible k-points) on 4 vCPUs (AMD EPYC), summing to 26 s.", "BoltzTraP2, band interpolation and Boltzmann transport (12 atoms, 17 bands, 3,807 irreducible k-points): 96 s on 32 vCPUs (AMD EPYC).", "Together these used 10 vCPU-hours."]}}